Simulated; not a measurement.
{"formula": "ScZnIn2", "space_group": "Ama2", "property": "electric field gradients and quadrupole couplings", "method": {"name": "r²SCAN", "program": "dft", "known_error": "In our tests on 74 crystals, 83 quadrupole couplings of various elements lay typically 10% from the measured ones, and within 25% four times in five, though small ones can be far off."}, "notes": ["The gradients are for atoms at rest. Vzz is the tensor's principal value of largest size. A coupling is the size of eQVzz/h, for the isotope's tabulated quadrupole moment Q (Stone, IAEA, INDC(NDS)-0833, 2021). A site's number counts its element's sites in the structure's order.", "Spin–orbit coupling is left out, which can move the gradients at and beside In. In our tests it moved some heavy elements' by next to nothing, and Bi's in Bi₂Se₃ by over half."], "caution": "Some of these results are doubtful; see the notes after them.", "structure": {"cell": {"a": 5.043, "b": 10.725, "c": 6.083}, "sites": [["Sc", "4b", 0.25, 0.1673, 0], ["Zn", "4b", 0.25, 0.4231, 0.2536], ["In", "4b", 0.25, 0.1584, 0.5131], ["In", "4b", 0.25, 0.4151, 0.7466]], "relaxed_in": "r²SCAN", "starting_structure": "a calculated one from the Open Quantum Materials Database"}, "values": {"sites": {"Sc": {"Vzz_1e21_V_per_m2": 1.54, "asymmetry": 0.42, "isotope": "45Sc", "quadrupole_coupling_size_MHz": 8.2, "highest_NQR_line_MHz": 1.72}, "Zn": {"Vzz_1e21_V_per_m2": 1.73, "asymmetry": 0.89, "isotope": "67Zn", "quadrupole_coupling_size_MHz": 5.12, "highest_NQR_line_MHz": 1.38}, "In1": {"Vzz_1e21_V_per_m2": -7.26, "asymmetry": 0.66, "Vzz_axis": "towards a neighbouring Sc", "isotope": "115In", "quadrupole_coupling_size_MHz": 135, "highest_NQR_line_MHz": 21.8}, "In2": {"Vzz_1e21_V_per_m2": -5.73, "asymmetry": 0.68, "Vzz_axis": "towards a neighbouring Sc", "isotope": "115In", "quadrupole_coupling_size_MHz": 107, "highest_NQR_line_MHz": 17.1}}}, "ground_state": {"method": "r²SCAN", "program": "dft", "energy_above_hull_meV_per_atom": 86, "magnetic_order": "none"}, "notes_on_the_results": {"notes": ["By Löwdin's projections, In1's p orbital along the axis of Vzz holds 0.95 electrons, and the two across it 0.81 each on average; In2's p orbital along the axis of Vzz holds 0.86 electrons, and the two across it 0.76 each on average. These counts move charge from anions to cations, so they compare only between sites with like neighbours, and to about 0.03 electron. In our tests an imbalance of under 0.2 electron followed the gradient poorly.", "At Sc and Zn, a coarser mesh of k-points may change the gradient by up to a quarter, or by 0.04 × 10²¹ V/m² where it is small.", "Where the asymmetry is near 1, Vzz's sign and axis say little.", "The remaining notes are on the crystal's structure and ground state.", "The crystal lies 86 meV per atom above another structure of this formula, one from Alexandria in space group P4/mmm."]}, "run_times": {"this_property": ["r²SCAN single point with electric field gradients, 2 runs (8 atoms): 18 s (1,152 k-points) and 36 s (2,400 k-points) on 16 vCPUs (Intel Xeon).", "r²SCAN single point (8 atoms, 504 k-points): 57 s on 4 vCPUs (Intel Xeon).", "Together these used 18 vCPU-minutes."]}}